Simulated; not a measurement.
{"formula": "AcGaTiO5", "space_group": "C2/c", "property": "effective masses", "method": {"name": "r²SCAN without spin–orbit coupling or phonons, as the bare bands' conductivity masses, averaged over each edge's carriers at 300 K", "program": "The DFT code and BoltzTraP2 26.3.1"}, "notes": ["A carrier's mass is the harmonic mean over directions.", "The distance to the next band is the least at one k-point, among the states within 0.1 eV of the edge.", "Coordinates of k are in the reciprocal axes of the conventional cell.", "The remaining notes are on the crystal's structure and ground state.", "In a wide-gap oxide of Ti, V, Nb, Ta, Mo or W, the gap in r²SCAN is typically 0 to 15% below the measured edge of absorption, by our tests."], "caution": "Some of these results are doubtful; see the notes after them.", "structure": {"cell": {"a": 6.771, "b": 9.26, "c": 7.251, "beta": 111.33}, "sites": [["Ga", "4e", 0, 0.3129, 0.25], ["Ac", "4e", 0, 0.6678, 0.25], ["Ti", "4a", 0, 0, 0], ["O", "4e", 0, 0.9402, 0.25], ["O", "8f", 0.1, 0.1999, 0.0948], ["O", "8f", 0.1956, 0.4367, 0.4243]], "relaxed_in": "r²SCAN", "starting_structure": "a calculated one from the Alexandria database"}, "values": {"electron_mass_mₑ": 1.6, "electron_masses_by_direction_mₑ": {"at 3° from c": 0.81, "at 3° from the normal to the bc plane": 2.9, "along b": 3.4}, "electron_density_of_states_mass_mₑ": 1.7, "effective_density_of_conduction_states_at_300_K_per_cm3": 5.6e+19, "conduction_bottom_at": "Γ", "distance_to_the_next_conduction_band_eV": 0.11, "hole_mass_mₑ": 3.0, "hole_masses_by_direction_mₑ": {"at 7° from [101]": 1.7, "at 2° from [10−1]": 3.8, "along b": 7.0}, "hole_density_of_states_mass_mₑ": 6.1, "effective_density_of_valence_states_at_300_K_per_cm3": 3.8e+20, "valence_top_at": "near k = (0.27, 0, −0.19)", "distance_to_the_next_valence_band_eV": 0.0}, "ground_state": {"method": "r²SCAN", "program": "dft", "energy_above_hull_meV_per_atom": 31, "magnetic_order": "none"}, "notes_on_the_results": {"on_the_method": {"known_error": "We have no test on bands as narrow as its holes', whose masses depend strongly on the functional, and whose real carriers often hop as small polarons, while in our tests the electrons' masses of 12 semiconductors were 8% off HSE06's."}}, "run_times": {"this_property": ["r²SCAN single point with band energies, 5 runs (16 atoms, 48 k-points): from 16 s (bands at 88 k-points) to 39 s (bands at 320 k-points) on 16 vCPUs (Intel Xeon), summing to 2.4 min.", "r²SCAN single point with band energies (16 atoms, 48 k-points, bands at 1 k-point): 14 s on 4 vCPUs (Intel Xeon).", "BoltzTraP2, band interpolation and Boltzmann transport (16 atoms, 10 bands, 613 irreducible k-points): 10 s on 4 vCPUs (Intel Xeon).", "Together these used 40 vCPU-minutes."]}}